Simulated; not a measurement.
{"formula": "YScCSe", "space_group": "P-3m1", "property": "plasma frequency and Fermi velocity", "method": {"name": "r²SCAN", "program": "The DFT code and BoltzTraP2 26.3.1", "known_error": "In our tests on 28 metals, its plasma frequencies missed the measured ones by 13% in the median and were mostly too high, most of all in the magnets Fe and FeSn, at 1.7 and 2.6 times the measured."}, "notes": ["BoltzTraP2 interpolated the bands from 1171 irreducible k-points. The sums over the Fermi surface are at 300 K, without spin–orbit coupling. The plasma frequency is Drude's, unscreened. All electrons are taken to have one mean free path λ, which isn't calculated. Correlations that make electrons heavier are left out."], "caution": "Some of these results are doubtful; see the notes after them.", "structure": {"cell": {"a": 3.641, "c": 12.774}, "sites": [["Y", "2d", "1/3", "2/3", 0.1057], ["Sc", "2d", "1/3", "2/3", 0.407], ["C", "1a", 0, 0, 0], ["C", "1b", 0, 0, 0.5], ["Se", "2d", "1/3", "2/3", 0.7356]], "relaxed_in": "r²SCAN", "starting_structure": "a calculated one from the Open Quantum Materials Database"}, "values": {"plasma_frequency_eV": 0.37, "rms_fermi_velocity_1e5_m_per_s": 2.36, "resistivity_times_mean_free_path_1e-16_ohm_m2": 907, "lowest_plasma_frequency_eV": 0.3, "highest_plasma_frequency_eV": 0.4, "resistivity_times_mean_free_path_along_best_axis_1e-16_ohm_m2": 798, "resistivity_times_mean_free_path_along_worst_axis_1e-16_ohm_m2": null}, "ground_state": {"method": "r²SCAN", "program": "dft", "energy_above_hull_meV_per_atom": 41, "magnetic_order": "none"}, "notes_on_the_results": {"notes": ["The plasma frequency is 0.40 eV in the ab plane and 0.30 along c, with a root mean square of 0.37. On their own k-mesh, these sums have 0.017 states per eV and atom at the Fermi level.", "The resistivity times λ is 798 × 10⁻¹⁶ Ω m² in the ab plane and 1200 along c, with a harmonic mean of 907. A product of over 999 isn't given as a value, since it is only rough, and the k-mesh's noise can make it far too low.", "In this method it has few carriers, whose number rests on a slight overlap of the bands, so these figures are only rough.", "The remaining notes are on the crystal's structure and ground state.", "The ground state's bands, in r²SCAN, touch or overlap only slightly, and that functional can close a real gap."]}, "run_times": {"this_property": ["r²SCAN single point with band energies (8 atoms, 363 k-points, bands at 77 k-points): 16 s on 4 vCPUs (Intel Xeon).", "r²SCAN single point with band energies, 6 runs (8 atoms, 363 k-points): from 7 s (bands at 182 k-points) to 21 s (bands at 1,171 k-points) on 16 vCPUs, summing to 69 s.", "BoltzTraP2, band interpolation and Boltzmann transport, 4 runs (8 atoms, 4 bands): from 3 s (77 irreducible k-points) to 8 s (1,171 irreducible k-points) on 4 vCPUs (AMD EPYC), summing to 17 s.", "Together these used 21 vCPU-minutes."]}}